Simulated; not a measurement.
{"formula": "BaMg5Bi4", "space_group": "P-3m1", "property": "point defect", "of": {"defect": "Mg on Ba's site"}, "method": {"name": "r²SCAN+rVV10 supercell at one k-point, searched from several starting structures in PBEsol, corrected for its size, and set against HSE06's band edges", "program": "VASP 6.6.1, with our DFT code for the band edges and the permittivity, and pydefect 0.10.1 for the correction"}, "notes": ["Charges from +2 to −2 were calculated, in a supercell of 60 atoms whose images lie 9.5 Å apart. There, at one mean-value k-point, away from Γ, VASP relaxed 15 defect structures with PBEsol, and then, with r²SCAN+rVV10, the best at each charge that the defect held. A relaxation stops, often at its first step in the second functional, once it is predicted to gain under 4 meV more in the first or 8 meV in the second, and that gain is counted. One that runs out of steps may have up to 50 meV left. The size correction (after Kumagai and Oba) uses a static permittivity of 23 to 24 by axis.", "An electron that might trap itself beside it wasn't sought. Only the nearest neighbours are listed, so longer bonds may be left out.", "The remaining notes are on the crystal's structure and ground state.", "Without spin–orbit coupling, the gap in r²SCAN+rVV10 of a compound of Pb, Bi or Po can be far wider than the real one, as it is in PbTe and Bi₂Te₃.", "With spin–orbit coupling a gap in r²SCAN+rVV10 is usually too narrow, so it needn't be nearer the real one than the gap without."], "values": {"host_band_gap_eV": 0.59, "stable_charges": [0], "transition_levels": [], "formation_energy_with_fermi_level_at_valence_band_top_eV": {"0": 0.26}, "formation_energy_with_fermi_level_in_mid_gap_eV": 0.26, "growth_for_these_energies": {"favours_the_defect": "most", "chemical_potentials_from_elements_at_0_K_eV": {"Mg": 0.0, "Ba": -2.41}, "in_equilibrium_with": ["the phases into which the crystal would decompose, in its place", "solid Mg₃Bi₂ from the Materials Project", "solid BaMg₂Bi₂ from the Materials Project"]}}, "structure": {"cell": {"a": 4.756, "c": 15.643}, "sites": [["Ba", "1a", 0, 0, 0], ["Mg", "1b", 0, 0, 0.5], ["Mg", "2d", "1/3", "2/3", 0.2048], ["Mg", "2d", "1/3", "2/3", 0.67], ["Bi", "2d", "1/3", "2/3", 0.3962], ["Bi", "2d", "1/3", "2/3", 0.8581]], "relaxed_in": "r²SCAN+rVV10", "starting_structure": "a calculated one, made by putting other elements into a structure from the Materials Project or the Crystallography Open Database and relaxing it with the learned potential PET-OMat"}, "ground_state": {"method": "r²SCAN+rVV10", "program": "our DFT code", "energy_above_hull_meV_per_atom": 7, "magnetic_order": "none"}, "notes_on_the_results": {"notes": ["Aligned by the mean electrostatic potential, HSE06's valence-band top lies 0.15 eV below r²SCAN+rVV10's, and its conduction-band bottom 0.02 eV below r²SCAN+rVV10's, whose gap is 0.46 eV with the supercell's settings. Spin–orbit coupling is left out, and may narrow that gap by up to about 1 eV. Unless it is said below, a deep level stays put while those edges move, so its depth changes by that edge's shift.", "The defect is neutral at every Fermi level, with no level in the gap.", "At a charge of 0, it has 6 Bi at 3.32 to 3.40 Å and 6 Mg at 4.21 to 4.27 Å, where Ba had 6 Bi at 3.53 Å and 6 Mg at 4.22 Å.", "These energies put the crystal 7 meV per atom above its competing phases of other formulas, which is within the functional's error, so it is taken as level with them, which narrows the chemical potentials' range or fixes them."], "on_the_method": {"known_error": "This sort of defect wasn't checked systematically, but donors' levels deeper than 0.1 eV were 0.4 eV from measured ones on average, and anion vacancies' 0.6 eV; formation energies were 0.5 eV off for Schottky and Frenkel pairs, nearly all in halides, and a like calculation of neutral oxygen vacancies was 0.8 eV off."}}, "run_times": {"this_property": ["Our DFT code, r²SCAN single point, 2 runs (10 atoms): 6 s (36 k-points) and 8 s (144 k-points) on 4 vCPUs (AMD EPYC).", "Our DFT code, r²SCAN single point with band energies (10 atoms, 98 k-points, bands at 76 k-points): 11 s on 16 vCPUs (AMD EPYC).", "Our DFT code, r²SCAN single point with band energies, 3 runs (10 atoms, 98 k-points): from 8 s (bands at 5 k-points) to 12 s (bands at 26 k-points) on 4 vCPUs (AMD EPYC), summing to 31 s.", "Our DFT code, HSE06 single point with band energies (10 atoms, 72 k-points, bands at 1 k-point): 69 s on 16 vCPUs (AMD EPYC).", "Our DFT code, r²SCAN single point with band energies (10 atoms, 72 k-points, bands at 4 k-points): 5 s on 4 vCPUs (AMD EPYC).", "Our DFT code, r²SCAN DFPT Γ-point phonons, permittivity and Born charges with their ground state (10 atoms, 144 k-points, 1,125-point k-mesh for the density and further k-points of its own for the field's response): 2.6 min on 16 vCPUs (AMD EPYC).", "pydefect, finite-size charge corrections, 12 runs: 2 s each on 4 vCPUs (Intel Xeon), summing to 24 s.", "Its runs, timed or not, include those on the perfect crystal, and any on an element, but not those behind its hull of competing phases."]}}